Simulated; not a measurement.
{"formula": "Sc3Ru2RhAl3", "space_group": "P-62m", "property": "relaxed structure and formation energy", "method": {"name": "r²SCAN", "program": "dft", "known_error": "On alloys and other crystals with few anions or none in our tests, it missed measured formation enthalpies by 0.05 eV per atom and volumes by 1.5% on average. Its competing phases and elements may have used any of our builds. Put on one zero, their energies agreed within 0.13 meV per atom in nine of ten, but about one magnetic run in fifty ended in another state."}, "notes": ["A learned potential took the relaxation's first steps, and DFT finished it. No distortion of lower symmetry was looked for, except any that an order of spins or orbitals brings, so the crystal may be unstable against one.", "The hull is built from a list of measured and predicted phases of these elements, in the same method. Most of those were relaxed by a learned potential and then loosely by DFT, which in a few left the potential's cell as it was.", "In our tests the cohesive energies of 22 transition metals missed by 0.4 eV per atom on average, and a compound carries its elements' errors in proportion.", "The states at the Fermi level are averaged over about 0.1 eV.", "The formation energy is relative to hcp Sc (ferromagnetic in r²SCAN, unlike the real metal; the moments lower that metal by about 40 meV per Sc atom), hcp Ru, fcc Rh and fcc Al.", "Our list of phases has no other structure of this formula, so none was compared."], "values": {"formation_energy_eV_per_atom": -0.717, "energy_above_hull_meV_per_atom": 90, "cohesive_energy_eV_per_atom": 5.26, "band_gap_eV": 0.0, "states_at_fermi_level_per_eV_per_atom": 0.72, "unenhanced_sommerfeld_coefficient_mJ_per_K2_per_mol_of_atoms": 1.69, "density_g_per_cm3": 5.7, "volume_Å3_per_atom": 16.86, "magnetic_order": "none", "dimensions_of_bonding": 3, "is_polar": false, "nearest_neighbours_Å": {"Rh–Al": 2.55, "Ru–Al": 2.58, "Sc–Rh": 2.78}, "neighbours": {"Sc": "1 Rh at 2.78 Å, 4 Ru at 2.81 Å, 6 Al (2 at 3.00 and 4 at 3.11 Å) and 4 Sc at 3.48 Å", "Ru": "3 Al at 2.58 Å and 6 Sc at 2.81 Å", "Rh": "6 Al at 2.55 Å and 3 Sc at 2.78 Å", "Al": "2 Rh at 2.55 Å, 2 Ru at 2.58 Å, 2 Al at 2.82 Å and 6 Sc (2 at 3.00 and 4 at 3.11 Å)"}, "shortest_distances_of_other_pairs_Å": {"Ru–Ru": 3.86, "Rh–Rh": 3.93}, "lowest_mixture_of_other_formulas": [{"formula": "Sc6Ru5Al7", "space_group": "P6_3/mcm", "share_of_atoms": 0.75, "formation_energy_eV_per_atom": -0.714, "structure_is_by_analogy": true}, {"formula": "ScRh2Al", "space_group": "Fm-3m", "share_of_atoms": 0.148, "formation_energy_eV_per_atom": -1.161, "structure_is_from": "the Materials Project"}, {"formula": "Sc4RuRh3", "space_group": "I4/mmm", "share_of_atoms": 0.093, "formation_energy_eV_per_atom": -0.98, "structure_is_by_analogy": true}, {"formula": "RuRhAl2", "space_group": "Fm-3m", "share_of_atoms": 0.009, "formation_energy_eV_per_atom": -0.995, "structure_is_from": "the Materials Project"}], "energy_above_that_mixture_meV_per_atom": 90}, "structure": {"cell": {"a": 6.677, "c": 3.93}, "sites": [["Sc", "3f", 0.4157, 0, 0], ["Ru", "2d", "1/3", "2/3", 0.5], ["Rh", "1a", 0, 0, 0], ["Al", "3g", 0.7558, 0, 0.5]], "relaxed_in": "r²SCAN", "before_relaxation": {"source": "a calculated one from the Alexandria database", "space_group": "P-62m", "cell": {"a": 6.662, "c": 4.008}, "sites": [["Sc", "3f", 0.4162, 0, 0], ["Ru", "2d", "1/3", "2/3", 0.5], ["Rh", "1a", 0, 0, 0], ["Al", "3g", 0.7566, 0, 0.5]]}}, "notes_on_the_results": {"notes": ["No lower state came from starting with parallel or opposed spins."]}, "run_times": {"relaxation_and_ground_state": ["The learned potential PET-MAD, first guess at the structure, which DFT may not use (9 atoms): 9 s on 4 vCPUs (AMD EPYC).", "r²SCAN single point, 12 runs: from 8 s (9 atoms, 243 k-points, light settings) to 27 s (18 atoms, 135 k-points, spin-polarised, light settings) on 4 vCPUs (AMD EPYC), summing to 2.9 min.", "r²SCAN single point, 2 runs (18 atoms, spin-polarised, light settings): 20 s (162 k-points) and 22 s (180 k-points) on 16 vCPUs (AMD EPYC).", "r²SCAN relaxation (9 atoms, 324 k-points, 10 steps): 36 s on 4 vCPUs (AMD EPYC).", "r²SCAN relaxation (9 atoms, 832 k-points, 6 steps): 11 s on 16 vCPUs (AMD EPYC).", "r²SCAN single point with band energies (9 atoms, 360 k-points, bands at 144 k-points): 12 s on 16 vCPUs (Intel Xeon).", "Together these used 32 vCPU-minutes."]}}